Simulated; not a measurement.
{"formula": "CrBr2F2", "space_group": "Cmmm", "property": "Bader charges", "method": {"name": "r²SCAN+U+rVV10 (U = 1 eV on Cr), with Bader's analysis of the density", "program": "our DFT code", "known_error": "In our tests on over 100 crystals, our DFT code's and VASP's mean charges of an element differed by 0.01 e in the median, and by about 0.3 e at most, in perchlorates, where our DFT code's match a calculation with all the electrons."}, "notes": ["A Bader charge is not an oxidation state: in a salt it's usually smaller, and in an alloy it also counts how the atoms share the space.", "Our own script averages the atoms' charges, and gives any maximum of the density on a bond between two like atoms of a non-metal or metalloid to those atoms.", "The remaining notes are on the crystal's structure and ground state.", "A non-collinear magnetic order, of which none was calculated, may be lower.", "In our tests on five chlorides and bromides, the gap in r²SCAN with a U was up to 1.5 eV too narrow. We have tested no fluoride, whose gap may be several eV too narrow.", "r²SCAN+U+rVV10 can choose the wrong magnetic order, or give one to a crystal that really has none."], "caution": "The crystal's structure or ground state is in some doubt; see the notes after the results.", "structure": {"cell": {"a": 7.736, "b": 8.633, "c": 2.926}, "sites": [["Cr", "2a", 0, 0, 0], ["Br", "4i", 0, 0.2892, 0], ["F", "4h", 0.1609, 0, 0.5]], "relaxed_in": "r²SCAN+U+rVV10 (U = 1 eV on Cr)", "starting_structure": "a calculated one, made by putting other elements into a structure from the Materials Project or the Crystallography Open Database and relaxing it with the learned potential PET-OMat"}, "values": {"mean_charges_e": {"Cr": 1.86, "Br": -0.22, "F": -0.71}, "mean_basin_volumes_Å3": {"Cr": 8.4, "Br": 31.0, "F": 13.7}}, "ground_state": {"method": "r²SCAN+U+rVV10", "program": "our DFT code", "energy_above_hull_meV_per_atom": 119, "magnetic_order": "antiferromagnetic"}, "notes_on_the_results": {"notes": ["The remaining notes are on the crystal's structure and ground state.", "In its magnetic order, a distortion shifts atoms by up to 0.01 Å, which is averaged out in the structure that is given."]}, "run_times": {"this_property": ["Our DFT code, r²SCAN+U+rVV10 single point with Bader charges (20 atoms, 120 k-points, spin-polarised): 40 s on 16 vCPUs (Intel Xeon)."]}}